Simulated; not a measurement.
{"formula": "SrCu3S3", "space_group": "P6_3/m", "property": "electric field gradients and quadrupole couplings", "method": {"name": "r²SCAN", "program": "dft", "known_error": "In our tests on 74 crystals, 83 quadrupole couplings of various elements lay typically 10% from the measured ones, and within 25% four times in five, though small ones can be far off."}, "notes": ["The gradients are for atoms at rest. Vzz is the tensor's principal value of largest size. A coupling is the size of eQVzz/h, for the isotope's tabulated quadrupole moment Q (Stone, IAEA, INDC(NDS)-0833, 2021)."], "caution": "Some of these results are doubtful; see the notes after them.", "structure": {"cell": {"a": 9.524, "c": 3.764}, "sites": [["Sr", "2c", "1/3", "2/3", 0.25], ["Cu", "6h", 0.3199, 0.0234, 0.25], ["S", "6h", 0.3988, 0.2838, 0.25]], "relaxed_in": "r²SCAN", "starting_structure": "a calculated one from the Alexandria database"}, "values": {"sites": {"Sr": {"Vzz_1e21_V_per_m2": -2.97, "asymmetry": 0.0, "isotope": "87Sr", "quadrupole_coupling_size_MHz": 21.9, "highest_NQR_line_MHz": 3.65}, "Cu": {"Vzz_1e21_V_per_m2": 4.82, "asymmetry": 0.47, "Vzz_axis": "at right angles to c", "isotope": "63Cu", "quadrupole_coupling_size_MHz": 25.6, "highest_NQR_line_MHz": 13.3}, "S": {"Vzz_1e21_V_per_m2": -5.77, "asymmetry": 0.57, "isotope": "33S", "quadrupole_coupling_size_MHz": 9.69, "highest_NQR_line_MHz": 5.09}}}, "ground_state": {"method": "r²SCAN", "program": "dft", "energy_above_hull_meV_per_atom": 45, "magnetic_order": "none"}, "notes_on_the_results": {"notes": ["By Löwdin's projections, Cu's d orbitals hold 9.71 electrons, and dxy + dx²−y² − (dxz + dyz)/2 − dz² is −0.16, with z along the axis of Vzz. These counts move charge from anions to cations, so they compare only between sites with like neighbours, and to about 0.03 electron. A positive imbalance makes Vzz more positive, but uneven p orbitals, which aren't counted, often outweigh it.", "At Sr and S, a coarser mesh of k-points may change the gradient by up to a quarter, or by 0.04 × 10²¹ V/m² where it is small."]}, "run_times": {"this_property": ["r²SCAN single point with electric field gradients, 2 runs (14 atoms): 14 s (351 k-points) and 17 s (833 k-points) on 16 vCPUs (Intel Xeon).", "r²SCAN single point (14 atoms, 351 k-points): 26 s on 16 vCPUs (Intel Xeon).", "Together these used 15 vCPU-minutes."]}}